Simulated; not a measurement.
{"formula": "Fe3Al2", "space_group": "Fdd2", "property": "Bader charges", "method": {"name": "r²SCAN, with Bader's analysis of the density", "program": "our DFT code", "known_error": "In our tests on over 100 crystals, our DFT code's and VASP's mean charges of an element differed by 0.01 e in the median, and by about 0.3 e at most, in perchlorates, where our DFT code's match a calculation with all the electrons."}, "notes": ["Sites are numbered by element in the order of the structure's list, and are given only where an element's atoms differ by 0.05 e or more.", "A Bader charge is not an oxidation state: in a salt it's usually smaller, and in an alloy it also counts how the atoms share the space.", "Our own script averages the atoms' charges, and gives any maximum of the density on a bond between two like atoms of a non-metal or metalloid to those atoms.", "Electrons between the atoms, as in an electride, count as an atom's unless the density has a maximum there.", "The remaining notes are on the crystal's structure and ground state.", "r²SCAN puts the magnetic metals Cr, Fe and Co too low in energy beside many of their compounds, so one that has been made can seem unstable, most of all where that element is among its competing phases.", "r²SCAN can give a metal moments that are too large, or that the real one lacks, and can choose the wrong order."], "structure": {"cell": {"a": 8.737, "b": 12.414, "c": 4.671}, "sites": [["Fe", "8a", 0, 0, 0], ["Fe", "16b", 0.0333, 0.0983, 0.4624], ["Al", "16b", 0.0264, 0.1985, 0.9391]], "relaxed_in": "r²SCAN", "starting_structure": "a calculated one from the Alexandria database"}, "values": {"mean_charges_e": {"Fe": -0.82, "Al": 1.23}, "charges_of_unlike_sites_e": {"Fe1": -0.97, "Fe2": -0.75}, "mean_basin_volumes_Å3": {"Fe": 15.4, "Al": 8.5}}, "ground_state": {"method": "r²SCAN", "program": "our DFT code", "energy_above_hull_meV_per_atom": 82, "magnetic_order": "ferromagnetic"}, "run_times": {"this_property": ["Our DFT code, r²SCAN single point with Bader charges (10 atoms, 768 k-points, spin-polarised): 52 s on 16 vCPUs (AMD EPYC)."]}}